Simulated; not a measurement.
{"material": "amorphous SiO₂/largely crystalline HfO₂ with an oxide layer of 75% Pb and 25% V", "family": "dipole layers between amorphous silica and largely crystalline hafnia", "design": {"dopant": "Pb", "codopant": "V", "share": 25}, "added_cations_1e14_per_cm2": {"Pb": 5.44, "V": 1.81}, "method": "Learned potentials made this structure. NEP89 quenched the two films, and PET-MAD relaxed them, and then, with every mass set to 25 u, melted the middle of the stack at 5000 K, held it at 3200 K for 4.5 ps, cooled it to 1400 K in 9 ps and then to 100 K, and relaxed it. r²SCAN at 500 eV (PAW, Γ point, dipole correction) then relaxed it for up to 12 steps, towards 0.12 eV/Å. Atoms tagged 0 stayed where the potentials put them, and those tagged 2 moved as one body. The undoped stacks' and crystalline oxides' values were calculated beforehand in the DFT code, with the same PAW files. A threshold shift is the vacuum step of a blank, which is the same stack with a layer of HfO₂, less this stack's.", "check_against_measurements": "This method missed its check: for six elements, differences between mean shifts were 0.32 V off, where 0.25 was allowed and predicting no change gives 0.44. That supports a large change's direction, and not its size. The other quantities are unchecked. No measured shift was compared for Pb. No measured shift was compared for V.", "limits": "There is no silicon channel, gate metal or fixed charge, and the layer was put at the interface by hand. The potentials have no explicit long-range electrostatics. PET-MAD's energies favour large dipoles more than r²SCAN's do, so it probably exaggerates differences between layers. The slab's free faces can set its gap. The melt's height is fixed by an assumed volume for each oxide, which the added thickness mostly repeats.", "note": "This is one small glass. Its step scatters from glass to glass by 0.6 to 1.2 V, depending on the layer, so only the mean of many is a prediction. A state's shares are as the DFT code divides it among the atoms, and another division would give other shares.", "zero_of_the_shifts": "The blank only adds HfO₂ to HfO₂, which should shift nothing, yet its vacuum step lies 0.26 ± 0.05 V from that of the stack with no layer, for an unknown cause. So the zero of these shifts is unsure by about that much, and those from the blank were mostly more negative than the measured ones.", "threshold_shift_of_all_cells_V": {"mean": -0.784, "standard_error": 0.07, "cells": 127, "mean_from_the_stack_with_no_layer": -0.523}, "r2SCAN": {"vacuum_step_hafnia_less_silica_eV": -1.373, "slab_gap_eV": 2.737, "highest_filled_state_shares": {"O": 0.95, "Si": 0.0, "Hf": 0.05, "V": 0.0, "Pb": 0.0}, "lowest_empty_state_shares": {"O": 0.27, "Si": 0.01, "Hf": 0.05, "V": 0.66, "Pb": 0.02}, "threshold_shift_V": -0.485, "largest_force_left_eV_per_angstrom": 0.116, "dopants": {"Pb": {"effective_coordination_number": 3.91, "oxygen_bond_angstrom": 2.398, "share_of_its_oxygens_on_Si": 0.35, "share_of_its_oxygens_on_Hf": 0.65}, "V": {"effective_coordination_number": 3.76, "oxygen_bond_angstrom": 1.695, "share_of_its_oxygens_on_Si": 0.25, "share_of_its_oxygens_on_Hf": 0.5}}, "Si_O_Si_bridges": 43, "oxygens_on_one_Si": 10, "O_O_bonds": 0}, "structure_from_the_learned_potentials": {"cell_angstrom": [10.5, 10.5, 30.0], "elements": "O O Si O Si O O O O O Si Si O O O O O O O Si O O Si O O O O O Si O O O O Si O Si O Si O O Si O O O Si O O O Si O Si Si Si Si Si O O O O O O O O O Si Si Si Si O Si O Si Hf O O O Hf Hf O O O O O O Hf Hf O O O O O O O O O O O O O O O Hf Hf O O Hf Hf O O Hf Hf O O O Hf O O Hf Hf Hf O Hf O O O O O Hf O O Hf Hf O Hf O O O O Hf Hf O O Hf Hf O O V Pb O Pb V O O Pb O Pb O O O Pb O O Pb", "tags": "0001001101111000001110110011010100000101011001001011111111001111100000001122122121212221211112212222221121111222212211221121211222112111121211121111111111111111111", "positions_angstrom": [[3.497, 2.172, 6.387], [4.709, 10.22, 8.714], [0.591, 2.062, 8.749], [7.433, 2.574, 9.414], [2.102, 1.363, 6.397], [1.678, 7.81, 5.289], [0.785, 2.11, 10.347], [4.054, 5.94, 10.542], [9.574, 1.588, 8.405], [8.646, 0.632, 10.693], [6.893, 4.013, 9.872], [9.31, 5.3, 11.608], [5.598, 3.908, 10.849], [1.025, 2.388, 5.732], [9.637, 4.157, 6.48], [4.038, 8.484, 5.941], [7.383, 0.137, 8.356], [5.687, 0.768, 6.547], [4.712, 8.457, 10.715], [4.152, 4.51, 11.252], [10.18, 6.027, 10.418], [10.448, 8.305, 9.022], [4.526, 1.019, 9.698], [8.015, 4.682, 10.824], [1.365, 6.654, 7.67], [8.922, 6.267, 8.1], [8.208, 7.755, 10.27], [2.302, 7.807, 9.951], [2.509, 8.99, 6.047], [8.744, 9.235, 12.465], [2.26, 10.498, 5.522], [3.086, 1.037, 10.415], [4.19, 7.248, 8.318], [8.236, 1.189, 9.224], [9.948, 6.637, 5.754], [6.011, 10.142, 7.688], [7.526, 5.428, 6.06], [3.858, 7.373, 9.885], [5.747, 3.474, 6.462], [5.003, 9.908, 12.944], [4.978, 2.168, 7.001], [8.782, 6.562, 12.54], [10.062, 4.283, 12.579], [4.911, 2.234, 8.644], [9.001, 5.64, 6.608], [6.548, 7.831, 12.415], [5.216, 6.1, 6.422], [1.629, 1.094, 7.945], [7.44, 7.842, 17.624], [0.963, 3.523, 8.109], [5.03, 8.423, 12.303], [9.431, 7.082, 9.407], [5.595, 0.878, 12.584], [2.202, 2.217, 11.138], [8.075, 7.871, 11.899], [3.943, 4.659, 12.853], [4.056, 7.522, 13.167], [2.08, 2.155, 12.729], [6.573, 4.87, 8.515], [2.074, 9.091, 7.6], [7.187, 0.916, 12.901], [5.55, 1.05, 10.959], [6.191, 6.882, 17.118], [4.789, 1.862, 13.562], [8.602, 0.351, 12.286], [6.244, 4.941, 6.908], [4.938, 7.596, 6.95], [1.471, 7.997, 8.595], [6.199, 8.6, 7.222], [1.042, 6.544, 6.07], [1.518, 5.007, 5.787], [0.704, 3.779, 6.506], [10.362, 6.462, 17.913], [8.106, 0.023, 20.933], [6.389, 6.469, 22.896], [9.889, 3.946, 22.706], [3.138, 7.837, 19.179], [8.139, 5.354, 23.188], [8.135, 9.233, 24.642], [3.558, 1.389, 16.583], [6.389, 3.945, 22.704], [8.009, 5.4, 21.1], [2.888, 6.468, 22.897], [10.283, 2.367, 15.844], [4.638, 5.355, 23.188], [1.137, 0.106, 23.174], [8.142, 6.794, 24.708], [9.679, 1.063, 13.259], [9.888, 1.226, 22.888], [2.08, 0.212, 14.804], [1.917, 7.838, 20.603], [1.763, 7.176, 17.727], [4.907, 0.225, 21.08], [4.636, 9.234, 24.646], [4.639, 6.793, 24.711], [4.715, 4.422, 16.777], [6.386, 9.197, 22.692], [4.637, 3.98, 24.657], [9.889, 6.471, 22.886], [4.636, 1.538, 24.702], [9.889, 9.2, 22.69], [6.389, 7.944, 24.278], [3.001, 4.298, 20.247], [6.179, 0.381, 18.862], [2.888, 9.195, 22.692], [0.125, 3.091, 17.687], [9.806, 4.593, 20.521], [0.788, 10.438, 21.026], [7.269, 9.308, 16.947], [1.137, 5.354, 23.187], [9.889, 7.942, 24.273], [1.139, 3.98, 24.659], [1.138, 1.538, 24.704], [9.522, 4.633, 18.499], [2.888, 7.943, 24.279], [2.888, 1.221, 22.886], [10.084, 6.623, 19.905], [2.921, 1.259, 18.413], [9.888, 2.687, 24.286], [6.388, 2.687, 24.284], [1.233, 4.908, 21.005], [6.275, 6.186, 20.359], [8.137, 3.98, 24.66], [7.395, 4.422, 16.363], [2.887, 3.944, 22.703], [10.038, 2.687, 19.931], [0.655, 4.996, 16.712], [4.637, 0.105, 23.172], [1.134, 6.793, 24.708], [6.388, 1.221, 22.89], [3.028, 2.027, 14.505], [9.907, 0.656, 19.762], [8.138, 1.538, 24.706], [0.085, 8.416, 20.794], [3.462, 5.745, 18.88], [6.449, 4.813, 18.962], [8.819, 7.266, 17.048], [1.137, 9.233, 24.644], [2.705, 5.19, 16.918], [8.138, 0.108, 23.173], [2.505, 3.778, 15.245], [4.7, 5.142, 21.076], [6.301, 9.544, 20.467], [2.888, 2.687, 24.282], [3.814, 2.483, 19.857], [8.748, 1.209, 18.03], [6.206, 5.057, 17.24], [5.994, 2.326, 20.581], [3.238, 9.723, 18.399], [5.155, 5.978, 14.288], [7.254, 0.52, 17.48], [6.656, 1.42, 16.311], [9.966, 9.21, 19.146], [10.396, 0.156, 15.292], [5.004, 7.865, 20.231], [8.824, 3.099, 14.166], [0.93, 1.169, 18.288], [7.306, 7.849, 19.274], [2.935, 3.604, 10.702], [3.64, 9.54, 15.881], [3.229, 6.38, 15.445], [2.047, 3.528, 18.362], [1.882, 5.388, 13.671]]}, "structure_after_r2SCAN": {"cell_angstrom": [10.5, 10.5, 30.0], "elements": "O O Si O Si O O O O O Si Si O O O O O O O Si O O Si O O O O O Si O O O O Si O Si O Si O O Si O O O Si O O O Si O Si Si Si Si Si O O O O O O O O O Si Si Si Si O Si O Si Hf O O O Hf Hf O O O O O O Hf Hf O O O O O O O O O O O O O O O Hf Hf O O Hf Hf O O Hf Hf O O O Hf O O Hf Hf Hf O Hf O O O O O Hf O O Hf Hf O Hf O O O O Hf Hf O O Hf Hf O O V Pb O Pb V O O Pb O Pb O O O Pb O O Pb", "tags": "0001001101111000001110110011010100000101011001001011111111001111100000001122122121212221211112212222221121111222212211221121211222112111121211121111111111111111111", "positions_angstrom": [[3.497, 2.172, 6.387], [4.709, 10.22, 8.714], [0.591, 2.062, 8.749], [7.461, 2.569, 9.462], [2.102, 1.363, 6.397], [1.678, 7.81, 5.289], [0.817, 2.064, 10.344], [4.084, 5.949, 10.523], [9.574, 1.588, 8.405], [8.713, 0.492, 10.603], [6.899, 4.015, 9.862], [9.365, 5.23, 11.536], [5.59, 3.876, 10.807], [1.025, 2.388, 5.732], [9.637, 4.157, 6.48], [4.038, 8.484, 5.941], [7.383, 0.137, 8.356], [5.687, 0.768, 6.547], [4.716, 8.452, 10.729], [4.139, 4.486, 11.162], [10.228, 5.979, 10.358], [10.448, 8.305, 9.022], [4.567, 1.012, 9.697], [8.002, 4.72, 10.799], [1.365, 6.654, 7.67], [8.922, 6.267, 8.1], [8.234, 7.693, 10.256], [2.31, 7.822, 9.95], [2.509, 8.99, 6.047], [8.629, 9.135, 12.464], [2.26, 10.498, 5.522], [3.167, 1.04, 10.486], [4.19, 7.248, 8.318], [8.236, 1.189, 9.224], [9.948, 6.637, 5.754], [6.011, 10.142, 7.688], [7.526, 5.428, 6.06], [3.859, 7.38, 9.879], [5.747, 3.474, 6.462], [5.388, 9.835, 12.903], [4.978, 2.168, 7.001], [8.899, 6.481, 12.518], [10.098, 4.124, 12.406], [4.911, 2.234, 8.644], [9.001, 5.64, 6.608], [6.561, 7.545, 12.305], [5.216, 6.1, 6.422], [1.629, 1.094, 7.945], [7.728, 7.421, 17.239], [0.963, 3.523, 8.109], [5.17, 8.377, 12.269], [9.463, 7.059, 9.39], [5.81, 0.847, 12.493], [2.228, 2.216, 11.135], [8.103, 7.731, 11.874], [3.944, 4.599, 12.754], [4.182, 7.614, 13.263], [2.149, 2.223, 12.737], [6.573, 4.87, 8.515], [2.074, 9.091, 7.6], [7.397, 1.011, 12.788], [5.676, 0.975, 10.881], [6.497, 6.433, 16.761], [4.935, 1.797, 13.423], [8.718, 0.232, 12.187], [6.244, 4.941, 6.908], [4.938, 7.596, 6.95], [1.471, 7.997, 8.595], [6.199, 8.6, 7.222], [1.042, 6.544, 6.07], [1.518, 5.007, 5.787], [0.704, 3.779, 6.506], [10.645, 6.136, 17.649], [8.477, -0.52, 20.594], [6.738, 5.958, 22.576], [10.238, 3.435, 22.386], [3.484, 7.395, 19.017], [8.488, 4.842, 22.868], [8.484, 8.722, 24.322], [3.802, 1.016, 16.364], [6.738, 3.433, 22.384], [8.324, 4.898, 20.781], [3.238, 5.957, 22.578], [10.616, 2.024, 15.592], [4.987, 4.843, 22.868], [1.486, -0.405, 22.854], [8.491, 6.283, 24.388], [9.908, 0.822, 13.08], [10.237, 0.714, 22.568], [2.304, -0.185, 14.437], [2.204, 7.33, 20.394], [2.092, 6.754, 17.576], [5.254, -0.249, 20.766], [4.985, 8.723, 24.326], [4.988, 6.282, 24.391], [5.024, 4.095, 16.377], [6.735, 8.686, 22.372], [4.986, 3.469, 24.337], [10.238, 5.96, 22.566], [4.985, 1.027, 24.383], [10.238, 8.689, 22.37], [6.738, 7.432, 23.958], [3.338, 3.846, 19.965], [6.468, -0.078, 18.535], [3.238, 8.683, 22.372], [0.516, 2.764, 17.405], [10.126, 4.132, 20.197], [1.095, 9.977, 20.687], [7.463, 8.855, 16.527], [1.486, 4.843, 22.867], [10.238, 7.43, 23.953], [1.488, 3.469, 24.339], [1.487, 1.026, 24.385], [9.854, 4.264, 18.18], [3.238, 7.432, 23.959], [3.237, 0.71, 22.566], [10.351, 6.177, 19.645], [3.287, 0.699, 18.174], [10.238, 2.176, 23.966], [6.737, 2.176, 23.964], [1.553, 4.432, 20.7], [6.601, 5.697, 20.043], [8.486, 3.469, 24.34], [7.742, 4.011, 16.035], [3.236, 3.433, 22.383], [10.283, 2.233, 19.515], [0.957, 4.716, 16.406], [4.986, -0.406, 22.852], [1.483, 6.282, 24.388], [6.737, 0.71, 22.57], [3.248, 1.642, 14.464], [10.268, 0.171, 19.35], [8.487, 1.027, 24.386], [0.395, 7.96, 20.476], [3.897, 5.343, 18.639], [6.768, 4.358, 18.611], [9.123, 6.874, 16.674], [1.486, 8.722, 24.325], [3.017, 4.871, 16.746], [8.487, -0.404, 22.853], [2.763, 3.39, 15.219], [5.076, 4.629, 20.772], [6.646, 9.068, 20.14], [3.237, 2.176, 23.962], [4.134, 2.035, 19.552], [9.042, 0.564, 17.655], [6.53, 4.631, 16.903], [6.325, 1.846, 20.248], [3.596, 9.249, 18.291], [5.318, 5.692, 14.077], [7.497, 0.043, 17.114], [6.973, 1.046, 15.984], [10.399, 8.701, 18.741], [10.64, -0.188, 15.018], [5.364, 7.384, 20.023], [8.991, 2.825, 14.069], [1.297, 0.784, 17.984], [7.6, 7.425, 18.887], [2.907, 3.608, 10.609], [3.692, 8.666, 15.299], [3.462, 6.148, 15.291], [2.342, 3.282, 18.152], [1.784, 4.752, 13.661]]}, "run_times": ["melt and quench of 2 cells with the learned potential PET-MAD, 64 runs (163 atoms): 3,244 to 5,828 s each on 4 vCPUs (AMD EPYC, Intel Xeon).", "r²SCAN relaxation, 127 runs (163 atoms): 108 to 819 s each on 16 vCPUs (AMD EPYC, Intel Xeon).", "HSE06 single point, 4 runs (163 atoms): 756 to 891 s each on 16 vCPUs (AMD EPYC)."]}